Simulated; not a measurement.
{"material": "amorphous SiO₂/largely crystalline HfO₂ with an oxide layer of 75% Mg and 25% B", "family": "dipole layers between amorphous silica and largely crystalline hafnia", "design": {"dopant": "Mg", "codopant": "B", "share": 25}, "added_cations_1e14_per_cm2": {"B": 1.81, "Mg": 5.44}, "method": "Learned potentials made this structure. NEP89 quenched the two films, and PET-MAD relaxed them, and then, with every mass set to 25 u, melted the middle of the stack at 5000 K, held it at 3200 K for 4.5 ps, cooled it to 1400 K in 9 ps and then to 100 K, and relaxed it. r²SCAN at 500 eV (PAW, Γ point, dipole correction) then relaxed it for up to 12 steps, towards 0.12 eV/Å. Atoms tagged 0 stayed where the potentials put them, and those tagged 2 moved as one body. The undoped stacks' and crystalline oxides' values were calculated beforehand in the DFT code, with the same PAW files. A threshold shift is the vacuum step of a blank, which is the same stack with a layer of HfO₂, less this stack's.", "check_against_measurements": "This method missed its check: for six elements, differences between mean shifts were 0.32 V off, where 0.25 was allowed and predicting no change gives 0.44. That supports a large change's direction, and not its size. The other quantities are unchecked.", "limits": "There is no silicon channel, gate metal or fixed charge, and the layer was put at the interface by hand. The potentials have no explicit long-range electrostatics. PET-MAD's energies favour large dipoles more than r²SCAN's do, so it probably exaggerates differences between layers. The slab's free faces can set its gap. The melt's height is fixed by an assumed volume for each oxide, which the added thickness mostly repeats.", "note": "This is one small glass. Its step scatters from glass to glass by 0.6 to 1.2 V, depending on the layer, so only the mean of many is a prediction. A state's shares are as the DFT code divides it among the atoms, and another division would give other shares.", "zero_of_the_shifts": "The blank only adds HfO₂ to HfO₂, which should shift nothing, yet its vacuum step lies 0.26 ± 0.05 V from that of the stack with no layer, for an unknown cause. So the zero of these shifts is unsure by about that much, and those from the blank were mostly more negative than the measured ones. This layer's mean shift is negative from the blank and positive from the stack with no layer, so the calculation doesn't show which way it moves a threshold.", "threshold_shift_of_all_cells_V": {"mean": -0.248, "standard_error": 0.075, "cells": 127, "mean_from_the_stack_with_no_layer": 0.017}, "r2SCAN": {"vacuum_step_hafnia_less_silica_eV": -1.044, "slab_gap_eV": 3.661, "highest_filled_state_shares": {"Si": 0.0, "O": 0.94, "Hf": 0.06, "Mg": 0.0, "B": 0.0}, "lowest_empty_state_shares": {"Si": 0.0, "O": 0.41, "Hf": 0.59, "Mg": 0.0, "B": 0.0}, "threshold_shift_V": -0.116, "largest_force_left_eV_per_angstrom": 0.325, "dopants": {"B": {"effective_coordination_number": 2.96, "oxygen_bond_angstrom": 1.364, "share_of_its_oxygens_on_Si": 0.67, "share_of_its_oxygens_on_Hf": 0.33}, "Mg": {"effective_coordination_number": 4.53, "oxygen_bond_angstrom": 2.056, "share_of_its_oxygens_on_Si": 0.75, "share_of_its_oxygens_on_Hf": 0.42}}, "Si_O_Si_bridges": 37, "oxygens_on_one_Si": 22, "O_O_bonds": 0}, "structure_from_the_learned_potentials": {"cell_angstrom": [10.5, 10.5, 29.0], "elements": "Si Si O O Si O Si O Si Si O O O O O O Si O O Si O O Si O O O O O Si O O O O Si O O Si Si O O Si O Si Si O O Si Si O O O O O O Si O O O O O O O Si O O Si O Si Si O O Si O O O O O O Hf O Hf O O O Hf O O O O O O O Hf O O Hf O O O Hf O Hf Hf Hf Hf O Hf O Hf Hf O Hf O O O O O Hf O O Hf Hf O O Hf Hf O O O O O O O O O Hf Hf O O O Hf O Hf Hf O O O Mg Mg Mg O Mg O O B O Mg O Mg B O", "tags": "01010000111000011101111001001111111001100001110001010110001110011110111022211112211121111122122211112122122121122121211221212111121112221121111211111111111111111", "positions_angstrom": [[4.026, 0.804, 6.412], [3.565, 5.912, 15.983], [7.85, 9.579, 5.565], [6.271, 7.574, 10.182], [6.425, 9.243, 6.323], [7.815, 1.216, 8.779], [9.622, 6.257, 6.241], [5.628, 2.714, 9.059], [1.381, 8.039, 9.985], [3.0, 2.108, 11.148], [8.526, 5.205, 17.393], [0.784, 2.546, 5.72], [5.471, 4.987, 5.772], [0.204, 5.222, 5.54], [9.85, 6.064, 7.859], [1.863, 9.497, 9.325], [6.946, 2.08, 9.855], [10.312, 8.031, 10.475], [6.724, 6.075, 7.833], [6.641, 6.178, 9.457], [8.028, 3.246, 10.186], [3.696, 3.461, 10.582], [8.861, 4.495, 10.633], [9.876, 7.841, 5.894], [8.093, 5.905, 5.731], [3.802, 0.84, 11.736], [2.8, 4.302, 5.66], [1.184, 4.244, 7.733], [0.916, 6.881, 15.286], [6.559, 1.371, 11.191], [5.081, 6.37, 15.617], [2.072, 1.655, 9.886], [9.71, 4.409, 14.711], [4.673, 3.949, 9.367], [5.501, 5.167, 9.983], [3.598, 0.368, 7.945], [8.024, 10.09, 8.689], [9.234, 3.412, 13.549], [2.264, 8.012, 11.344], [4.524, 2.376, 6.255], [1.084, 0.961, 6.024], [5.212, 10.276, 5.939], [9.383, 9.387, 6.135], [6.432, 7.721, 11.832], [2.545, 7.068, 15.45], [0.366, 6.791, 13.775], [1.238, 4.073, 6.121], [2.177, 0.593, 8.734], [4.113, 4.438, 7.912], [7.114, 4.908, 15.1], [6.049, 7.687, 5.924], [10.363, 4.51, 10.026], [2.629, 0.649, 5.543], [8.32, 9.634, 10.217], [5.869, 10.479, 15.753], [6.734, 9.429, 7.925], [9.28, 9.691, 7.74], [1.032, 0.646, 7.611], [10.436, 2.246, 13.547], [1.91, 2.638, 12.254], [1.459, 6.567, 9.196], [10.432, 10.447, 5.442], [4.257, 4.004, 6.355], [7.879, 2.603, 13.809], [6.061, 6.406, 12.639], [9.2, 8.863, 11.347], [5.56, 9.047, 12.205], [0.467, 5.274, 8.753], [2.989, 0.05, 14.652], [8.082, 5.8, 10.126], [10.006, 9.55, 12.552], [6.55, 6.152, 6.238], [5.431, 9.903, 22.746], [7.897, 8.484, 21.403], [2.882, 10.027, 22.859], [2.504, 10.411, 16.203], [8.914, 2.47, 16.339], [0.169, 1.444, 20.802], [9.744, 1.263, 18.472], [10.404, 10.055, 22.902], [9.733, 1.48, 22.549], [8.105, 7.851, 12.104], [0.141, 8.277, 20.859], [3.39, 5.373, 17.487], [9.5, 4.818, 22.416], [0.34, 8.37, 15.752], [6.082, 1.365, 16.632], [9.137, 10.124, 19.41], [4.186, 0.349, 18.395], [0.274, 4.927, 20.862], [2.993, 6.684, 22.787], [7.921, 4.632, 21.232], [5.778, 1.662, 18.855], [0.497, 3.143, 22.696], [8.366, 6.51, 22.877], [6.653, 10.088, 21.176], [1.868, 1.262, 14.239], [4.662, 0.283, 14.586], [5.113, 5.571, 20.676], [8.763, 9.031, 15.767], [5.461, 1.428, 20.94], [1.464, 9.05, 17.509], [4.136, 8.366, 22.297], [1.826, 3.139, 21.17], [7.05, 2.991, 15.608], [2.649, 8.394, 20.883], [1.538, 10.09, 21.253], [6.184, 3.479, 19.973], [4.188, 1.18, 22.55], [2.77, 1.586, 17.684], [0.889, 2.343, 17.091], [9.558, 8.159, 22.454], [0.306, 6.57, 22.758], [5.328, 8.399, 20.603], [2.726, 4.932, 20.942], [7.848, 2.015, 18.821], [5.714, 1.87, 23.558], [10.145, 4.113, 16.79], [6.432, 10.206, 19.197], [8.584, 3.09, 23.258], [6.862, 6.458, 21.36], [7.978, 4.134, 19.084], [7.972, 1.0, 21.828], [9.074, 4.492, 12.286], [4.256, 5.067, 22.451], [6.976, 6.359, 16.535], [5.691, 6.738, 18.199], [9.904, 0.003, 16.761], [0.282, 7.741, 18.4], [3.412, 3.144, 22.62], [1.372, 0.158, 18.786], [9.869, 3.445, 18.793], [0.648, 5.734, 16.369], [5.485, 6.896, 22.734], [2.666, 1.276, 21.028], [1.62, 6.594, 21.189], [4.795, 4.802, 18.786], [3.788, 2.932, 18.856], [5.944, 4.423, 23.238], [6.267, 4.066, 17.557], [9.062, 8.17, 19.153], [5.511, 9.169, 16.586], [4.983, 8.744, 18.479], [6.773, 2.937, 22.318], [8.126, 7.296, 15.054], [8.04, 8.205, 17.398], [3.518, 2.487, 16.084], [5.486, 5.224, 13.974], [5.657, 0.502, 12.531], [0.049, 1.393, 15.513], [5.19, 3.212, 14.536], [1.075, 8.423, 12.889], [8.037, 6.486, 19.672], [3.377, 4.611, 14.949], [4.008, 3.377, 15.208], [7.298, 10.232, 15.0], [3.627, 9.264, 11.877], [2.653, 9.382, 13.63], [8.896, 6.255, 13.58], [1.288, 2.056, 13.275], [3.109, 8.275, 18.164]]}, "structure_after_r2SCAN": {"cell_angstrom": [10.5, 10.5, 29.0], "elements": "Si Si O O Si O Si O Si Si O O O O O O Si O O Si O O Si O O O O O Si O O O O Si O O Si Si O O Si O Si Si O O Si Si O O O O O O Si O O O O O O O Si O O Si O Si Si O O Si O O O O O O Hf O Hf O O O Hf O O O O O O O Hf O O Hf O O O Hf O Hf Hf Hf Hf O Hf O Hf Hf O Hf O O O O O Hf O O Hf Hf O O Hf Hf O O O O O O O O O Hf Hf O O O Hf O Hf Hf O O O Mg Mg Mg O Mg O O B O Mg O Mg B O", "tags": "01010000111000011101111001001111111001100001110001010110001110011110111022211112211121111122122211112122122121122121211221212111121112221121111211111111111111111", "positions_angstrom": [[4.026, 0.804, 6.412], [3.196, 6.273, 15.517], [7.85, 9.579, 5.565], [6.103, 7.68, 10.004], [6.425, 9.243, 6.323], [7.815, 1.216, 8.779], [9.622, 6.257, 6.241], [5.628, 2.714, 9.059], [1.387, 8.096, 10.122], [2.925, 2.277, 11.054], [8.066, 5.691, 17.11], [0.784, 2.546, 5.72], [5.471, 4.987, 5.772], [0.204, 5.222, 5.54], [9.85, 6.064, 7.859], [1.859, 9.56, 9.446], [6.96, 2.107, 9.848], [10.418, 8.329, 10.941], [6.724, 6.075, 7.833], [6.6, 6.256, 9.42], [7.978, 3.358, 10.114], [3.671, 3.605, 10.533], [8.788, 4.625, 10.572], [9.876, 7.841, 5.894], [8.093, 5.905, 5.731], [3.726, 1.052, 11.696], [2.8, 4.302, 5.66], [1.184, 4.244, 7.733], [0.452, 7.158, 15.081], [6.619, 1.394, 11.194], [4.72, 6.757, 15.206], [2.074, 1.766, 9.763], [9.836, 4.114, 14.637], [4.708, 3.981, 9.349], [5.545, 5.184, 9.973], [3.598, 0.368, 7.945], [8.024, 10.09, 8.689], [9.044, 3.547, 13.349], [2.334, 7.99, 11.416], [4.524, 2.376, 6.255], [1.084, 0.961, 6.024], [5.212, 10.276, 5.939], [9.383, 9.387, 6.135], [6.207, 7.888, 11.633], [2.086, 7.287, 14.89], [-0.256, 6.962, 13.66], [1.238, 4.073, 6.121], [2.177, 0.593, 8.734], [4.113, 4.438, 7.912], [6.95, 5.364, 14.782], [6.049, 7.687, 5.924], [10.314, 4.549, 10.024], [2.629, 0.649, 5.543], [8.366, 9.713, 10.212], [5.511, 10.887, 15.489], [6.734, 9.429, 7.925], [9.28, 9.691, 7.74], [1.032, 0.646, 7.611], [10.087, 2.346, 12.913], [1.738, 2.875, 11.996], [1.309, 6.659, 9.297], [10.432, 10.447, 5.442], [4.257, 4.004, 6.355], [7.637, 2.902, 13.736], [5.993, 6.521, 12.415], [9.033, 9.021, 11.493], [5.369, 9.189, 12.07], [0.467, 5.274, 8.753], [2.575, 0.456, 14.457], [8.068, 5.964, 10.062], [9.46, 9.646, 12.942], [6.55, 6.152, 6.238], [4.788, 10.532, 22.403], [7.254, 9.113, 21.06], [2.238, 10.656, 22.516], [2.025, 10.869, 15.982], [8.408, 2.887, 16.417], [-0.48, 2.011, 20.462], [9.2, 1.78, 18.164], [9.761, 10.684, 22.559], [9.09, 2.11, 22.206], [7.87, 7.967, 11.904], [-0.489, 8.931, 20.549], [2.978, 5.814, 17.032], [8.857, 5.447, 22.073], [0.014, 8.703, 15.488], [5.75, 1.745, 16.379], [8.601, 10.589, 18.922], [3.724, 0.813, 18.077], [-0.392, 5.581, 20.525], [2.349, 7.314, 22.444], [7.278, 5.261, 20.889], [5.302, 2.249, 18.52], [-0.147, 3.772, 22.353], [7.723, 7.139, 22.534], [6.009, 10.718, 20.833], [1.478, 1.664, 14.016], [4.238, 0.639, 14.414], [4.49, 6.145, 20.322], [8.538, 9.535, 15.043], [4.818, 2.057, 20.597], [0.932, 9.519, 17.263], [3.493, 8.996, 21.954], [1.183, 3.768, 20.827], [6.711, 3.444, 15.469], [2.006, 9.023, 20.54], [0.894, 10.719, 20.91], [5.637, 4.085, 19.65], [3.545, 1.81, 22.207], [2.317, 2.043, 17.45], [0.438, 2.797, 16.98], [8.915, 8.788, 22.111], [-0.337, 7.199, 22.415], [4.701, 8.982, 20.255], [2.083, 5.561, 20.599], [7.35, 2.569, 18.747], [5.07, 2.5, 23.215], [9.754, 4.546, 16.684], [5.919, 10.767, 18.869], [7.94, 3.719, 22.915], [6.219, 7.088, 21.016], [7.494, 4.681, 18.826], [7.328, 1.629, 21.485], [8.852, 4.736, 12.227], [3.612, 5.697, 22.108], [6.623, 6.982, 16.177], [5.257, 7.213, 17.822], [9.514, 0.455, 16.278], [-0.099, 8.151, 18.246], [2.769, 3.774, 22.278], [0.862, 0.618, 18.564], [9.41, 3.968, 18.637], [0.248, 6.163, 16.287], [4.841, 7.526, 22.391], [2.023, 1.905, 20.686], [0.976, 7.223, 20.846], [4.344, 5.352, 18.413], [3.338, 3.451, 18.477], [5.301, 5.052, 22.895], [5.805, 4.403, 17.248], [8.577, 8.645, 18.724], [5.239, 9.558, 16.321], [4.479, 9.27, 18.165], [6.13, 3.566, 21.975], [7.533, 7.889, 14.599], [7.845, 8.642, 16.868], [3.103, 2.866, 15.791], [5.16, 5.459, 13.719], [5.68, 0.623, 12.597], [-0.209, 1.97, 15.272], [4.919, 3.53, 14.344], [0.885, 8.473, 12.846], [7.454, 7.091, 19.339], [3.098, 4.927, 14.533], [3.675, 3.702, 14.923], [6.804, 10.694, 14.502], [3.448, 9.534, 11.854], [2.242, 9.78, 13.437], [8.066, 6.489, 13.314], [0.964, 2.305, 12.914], [2.647, 8.758, 17.73]]}, "run_times": ["melt and quench of 2 cells with the learned potential PET-MAD, 64 runs (161 atoms): 2,740 to 5,607 s each on 4 vCPUs (AMD EPYC, Intel Xeon).", "r²SCAN relaxation, 128 runs (161 atoms): 110 to 922 s each on 16 vCPUs (AMD EPYC, Intel Xeon).", "HSE06 single point, 4 runs (161 atoms): 529 to 701 s each on 16 vCPUs (AMD EPYC, Intel Xeon)."]}